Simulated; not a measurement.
{"material": "amorphous Y₀.₆Ga₀.₄O₁.₅ on monolayer MoTe₂", "family": "amorphous insulators on monolayer channels", "design": {"channel": "MoTe2", "host": "Y", "guest": "Ga", "share": 0.4, "nitrogen": 0}, "what": "one periodic stack of amorphous Y₀.₆Ga₀.₄O₁.₅ and monolayer MoTe₂, with two interfaces", "formula": "Ga23Mo12Y35H8O91Te24", "method": "A stack is periodic, with one perfect trigonal prismatic sheet of 12 formula units between the two faces of a film of the insulator. The film was melted and quenched alone by the learned potential PET-MAD, with every mass set to 25 u, and four hydrogens on each face, which extra anions balance (two H₂O in an oxide). Restraints kept it within 21 Å, the anions apart, and each hydrogen on an anion near its face. That potential, with D3's dispersion, laid the sheet on the film and set the stack's height. Then r²SCAN+rVV10 relaxed its atoms for up to about eight steps at Γ, and r²SCAN at one other k-point lined up the sheet and the film's middle by the potentials at their atoms. The insulator's edges are medians over 6 cells of the glass alone, which PET-MAD quenched and r²SCAN relaxed. They are from PBE0 with 1/ε∞ of exact exchange, in one snapshot of PET-MAD's zero-point and 300 K vibrations. The sheet is cut from the 2H crystal, as r²SCAN+rVV10 relaxes that. Its edges are the free sheet's in HSE06, each moved as spin–orbit coupling moves r²SCAN's. The code is our DFT code, but for the crystal, the spin–orbit shifts and the glass's ε∞, which are VASP's.", "check_against_measurements": {"summary": "This method failed its check, against 20 barriers for holes by photoemission on MoS₂ and WS₂ of one or more layers. A change of insulator was 1.31 eV off (root mean square), where 0.5 was allowed and predicting no change gives 1.28. The values were 1.0 eV off, and the worst, one each of TiO₂ and ZnO, 2.5 eV. Three changes of channel on silica were 0.95 eV off, against 0.57. Six conduction edges by internal photoemission were from 0.4 eV too low to 1.4 eV too high. These figures are from before hydrogen was tethered to the anions in the melt. The channel's gap, which the barrier for electrons subtracts, is unchecked, as are the density, the permittivity and the bonds.", "properties": {}}, "caveats": ["The barriers rest on the dipoles of the film's faces, which the potential and the assumed amount of hydrogen set, and the standard errors leave that out. The potential feels no long-range field, and nothing keeps a film unpolarised. So a stack's barriers are for the film's middle, between faces whose own can differ by 2 eV. An insulator that is grown on a sheet may meet it quite differently, and its screening of the sheet's gap isn't included.", "A stack has a gap if r²SCAN gives it over 0.3 eV at its one k-point. The others are averaged in, and the mean is unsound if they are the majority.", "By our own rule, a cell is partly crystallised if its cations' strongest Bragg peak is over half a perfect crystal's. Glassy ones have 0.15 to 0.4 of it, and some lie between.", "The hybrid's gaps of these glasses can miss those of real films by about 2 eV either way. Silica's is 9.9 eV against a measured 8.9 (Afanas'ev and Stesmans, 2000).", "The quick quench leaves defects in some films, such as molecules of water, or silicon with under four anions."], "this_stack": {"electron_barrier_ev": 1.744, "hole_barrier_ev": 2.364, "r2scan_gap_at_one_k_point_ev": 1.453}, "mean_of_all_stacks": {"electron_barrier_ev": 1.876, "hole_barrier_ev": 2.233, "percent_with_a_gap": 100.0}, "partly_crystallised": false, "strongest_bragg_peak_of_the_cations": 0.183, "closest_pair_across_without_hydrogen": {"atoms": "Te–O", "angstrom": 2.89}, "hydrogens_on_no_anion": 0, "oxygens_with_two_or_more_hydrogens": 0, "quench_ps": 15.3, "structure_from_learned_potential": {"lattice_angstrom": [[12.271, 0.0, 0.0], [-6.135, 10.627, 0.0], [0.0, 0.0, 25.161]], "sites_fractional": [["Mo", 0.1357, 0.6283, 0.0647], ["Te", 0.8012, 0.292, 0.9932], ["Te", 0.7974, 0.2922, 0.1347], ["Mo", 0.2997, 0.9607, 0.067], ["Te", 0.9668, 0.6296, 0.9938], ["Te", 0.9669, 0.6269, 0.1343], ["Mo", 0.1369, 0.1276, 0.0674], ["Te", 0.8025, 0.7967, 0.9945], ["Te", 0.8013, 0.7933, 0.138], ["Mo", 0.3025, 0.4613, 0.0648], ["Te", 0.9679, 0.1244, 0.9979], ["Te", 0.9683, 0.1282, 0.1383], ["Mo", 0.468, 0.7941, 0.0663], ["Te", 0.1332, 0.4583, 0.9942], ["Te", 0.1373, 0.463, 0.1359], ["Mo", 0.4685, 0.2951, 0.0649], ["Te", 0.1356, 0.9622, 0.9951], ["Te", 0.1339, 0.9599, 0.1396], ["Mo", 0.6358, 0.6284, 0.0649], ["Te", 0.3006, 0.2932, 0.9941], ["Te", 0.3039, 0.2971, 0.1371], ["Mo", 0.7999, 0.9595, 0.0675], ["Te", 0.4682, 0.6282, 0.9932], ["Te", 0.4689, 0.6274, 0.1365], ["Mo", 0.6323, 0.1254, 0.0646], ["Te", 0.3047, 0.7985, 0.9956], ["Te", 0.2998, 0.7931, 0.1383], ["Mo", 0.7999, 0.4589, 0.064], ["Te", 0.4656, 0.126, 0.9939], ["Te", 0.4666, 0.1281, 0.137], ["Mo", 0.969, 0.7976, 0.0663], ["Te", 0.6349, 0.4611, 0.9927], ["Te", 0.6358, 0.4614, 0.1358], ["Mo", 0.9672, 0.294, 0.0661], ["Te", 0.6353, 0.9593, 0.9948], ["Te", 0.6328, 0.9611, 0.1381], ["O", 0.9472, 0.9496, 0.8429], ["Y", 0.3287, 0.663, 0.7255], ["Ga", 0.7776, 0.2309, 0.4193], ["Y", 0.0488, 0.4259, 0.8502], ["Ga", 0.1138, 0.4201, 0.3123], ["Ga", 0.1112, 0.5674, 0.6352], ["O", 0.9075, 0.9307, 0.678], ["Ga", 0.531, 0.1655, 0.3917], ["O", 0.7834, 0.2851, 0.6906], ["Y", 0.1324, 0.3832, 0.4278], ["O", 0.233, 0.9979, 0.3394], ["O", 0.5372, 0.8729, 0.4631], ["Y", 0.5257, 0.3893, 0.5759], ["Y", 0.6569, 0.1072, 0.6501], ["O", 0.0268, 0.7466, 0.8424], ["Y", 0.603, 0.9417, 0.3786], ["O", 0.334, 0.5295, 0.4509], ["Y", 0.296, 0.2323, 0.3591], ["O", 0.0558, 0.1659, 0.7512], ["O", 0.9324, 0.8122, 0.5921], ["O", 0.626, 0.6965, 0.4261], ["O", 0.3767, 0.1171, 0.4304], ["O", 0.8597, 0.0309, 0.5255], ["O", 0.6692, 0.9287, 0.831], ["Ga", 0.5413, 0.993, 0.5096], ["Y", 0.796, 0.4555, 0.6481], ["Ga", 0.1962, 0.2036, 0.5377], ["O", 0.8125, 0.9548, 0.4127], ["O", 0.3456, 0.1821, 0.5731], ["O", 0.7849, 0.0737, 0.7354], ["O", 0.4685, 0.8297, 0.5622], ["Y", 0.7004, 0.8461, 0.4887], ["O", 0.1538, 0.6032, 0.791], ["O", 0.457, 0.4116, 0.3966], ["O", 0.4404, 0.0374, 0.6469], ["O", 0.5327, 0.5065, 0.7269], ["O", 0.9946, 0.2608, 0.2874], ["Y", 0.9965, 0.0339, 0.457], ["O", 0.7704, 0.6406, 0.6685], ["O", 0.7188, 0.9038, 0.3143], ["Y", 0.0395, 0.8198, 0.5168], ["Ga", 0.7677, 0.9368, 0.6986], ["Ga", 0.2455, 0.952, 0.4097], ["O", 0.1285, 0.224, 0.6018], ["O", 0.6513, 0.6369, 0.8219], ["O", 0.8564, 0.8014, 0.4865], ["Ga", 0.704, 0.6555, 0.7336], ["O", 0.8842, 0.1517, 0.6296], ["Y", 0.5162, 0.9638, 0.7986], ["Y", 0.2907, 0.778, 0.3247], ["O", 0.6707, 0.759, 0.5745], ["O", 0.9325, 0.4148, 0.2311], ["O", 0.3403, 0.2851, 0.7836], ["Y", 0.3063, 0.7115, 0.4716], ["O", 0.9748, 0.2247, 0.8782], ["O", 0.8315, 0.3611, 0.5754], ["O", 0.2637, 0.7003, 0.6481], ["O", 0.8582, 0.3085, 0.4807], ["Y", 0.7359, 0.5994, 0.4764], ["Ga", 0.5535, 0.7861, 0.6109], ["O", 0.1375, 0.9791, 0.763], ["O", 0.7333, 0.539, 0.5696], ["O", 0.5857, 0.3453, 0.6531], ["O", 0.7873, 0.1424, 0.3631], ["O", 0.4823, 0.2454, 0.3394], ["Ga", 0.1751, 0.7406, 0.8358], ["O", 0.7868, 0.5954, 0.3941], ["Y", 0.418, 0.0848, 0.2788], ["O", 0.1133, 0.7525, 0.724], ["O", 0.9298, 0.6178, 0.4806], ["Y", 0.9602, 0.5704, 0.3941], ["O", 0.6655, 0.1097, 0.5569], ["O", 0.5737, 0.2856, 0.5141], ["O", 0.9315, 0.2915, 0.7869], ["Y", 0.4379, 0.4804, 0.8122], ["O", 0.2629, 0.4591, 0.8538], ["O", 0.7044, 0.312, 0.3843], ["O", 0.546, 0.5147, 0.5099], ["O", 0.8804, 0.4468, 0.8472], ["Y", 0.0032, 0.5314, 0.5296], ["O", 0.3142, 0.8886, 0.8186], ["O", 0.8629, 0.5137, 0.7419], ["O", 0.1642, 0.5813, 0.2887], ["O", 0.3401, 0.8954, 0.2586], ["O", 0.4469, 0.6645, 0.795], ["Y", 0.826, 0.3035, 0.3037], ["Y", 0.0082, 0.6164, 0.2617], ["O", 0.055, 0.4769, 0.6967], ["Y", 0.814, 0.5731, 0.824], ["O", 0.4771, 0.6755, 0.665], ["O", 0.0737, 0.7265, 0.3415], ["Ga", 0.0073, 0.8615, 0.8024], ["Y", 0.9653, 0.2625, 0.7025], ["O", 0.6171, 0.1189, 0.4498], ["Y", 0.9868, 0.7988, 0.6767], ["O", 0.278, 0.8226, 0.4145], ["Y", 0.2871, 0.9351, 0.7263], ["Ga", 0.6188, 0.7694, 0.8076], ["O", 0.9597, 0.9173, 0.3318], ["O", 0.8441, 0.4939, 0.3105], ["O", 0.2624, 0.4476, 0.6904], ["Y", 0.5042, 0.2926, 0.7348], ["O", 0.1781, 0.7358, 0.5327], ["O", 0.682, 0.7927, 0.7384], ["Ga", 0.4044, 0.1536, 0.5037], ["O", 0.4249, 0.8659, 0.7299], ["Ga", 0.4343, 0.5124, 0.673], ["O", 0.9937, 0.405, 0.3694], ["O", 0.6437, 0.4056, 0.7954], ["Y", 0.7722, 0.7666, 0.3632], ["O", 0.4442, 0.7555, 0.3553], ["O", 0.0381, 0.8014, 0.2447], ["Y", 0.9509, 0.0092, 0.5982], ["Y", 0.4558, 0.5871, 0.3668], ["O", 0.1888, 0.9254, 0.6388], ["O", 0.3964, 0.0014, 0.5238], ["O", 0.99, 0.6061, 0.6162], ["O", 0.658, 0.9312, 0.647], ["Y", 0.7636, 0.3128, 0.7782], ["Y", 0.9255, 0.2284, 0.5511], ["Ga", 0.4177, 0.4405, 0.4649], ["O", 0.312, 0.1454, 0.7003], ["Y", 0.3144, 0.8567, 0.5946], ["Y", 0.9264, 0.0823, 0.3357], ["Y", 0.8927, 0.093, 0.8097], ["O", 0.5598, 0.1448, 0.766], ["O", 0.0917, 0.0298, 0.536], ["Y", 0.6465, 0.4487, 0.3411], ["O", 0.1152, 0.5446, 0.4581], ["Ga", 0.1973, 0.1541, 0.7522], ["O", 0.0847, 0.2483, 0.4963], ["Ga", 0.3243, 0.0918, 0.633], ["O", 0.3027, 0.1997, 0.272], ["O", 0.327, 0.2724, 0.4891], ["O", 0.6365, 0.207, 0.2595], ["O", 0.8749, 0.7376, 0.7618], ["O", 0.1648, 0.6329, 0.8909], ["Ga", 0.2171, 0.3924, 0.6197], ["Ga", 0.0329, 0.5844, 0.7417], ["Ga", 0.7082, 0.2643, 0.5255], ["O", 0.494, 0.0263, 0.3495], ["O", 0.3853, 0.4373, 0.6065], ["O", 0.2465, 0.4195, 0.3485], ["O", 0.1134, 0.4476, 0.5876], ["Ga", 0.7644, 0.6894, 0.5979], ["O", 0.0904, 0.1728, 0.3901], ["O", 0.6159, 0.6048, 0.3201], ["O", 0.1063, 0.9288, 0.4442], ["Ga", 0.0757, 0.8747, 0.3096], ["H", 0.6787, 0.8678, 0.2809], ["H", 0.9841, 0.3795, 0.2212], ["H", 0.6574, 0.2209, 0.2222], ["H", 0.2449, 0.1968, 0.2456], ["H", 0.1377, 0.652, 0.9238], ["H", 0.2963, 0.5472, 0.8622], ["H", 0.9132, 0.9088, 0.8764], ["H", 0.0047, 0.2005, 0.9089]]}, "structure_after_r2scan": {"lattice_angstrom": [[12.271, 0.0, 0.0], [-6.135, 10.627, 0.0], [0.0, 0.0, 25.161]], "sites_fractional": [["Mo", 0.152, 0.6091, 0.066], ["Te", 0.8014, 0.2736, 0.9912], ["Te", 0.7995, 0.2705, 0.1385], ["Mo", 0.2851, 0.9254, 0.0677], ["Te", 0.9693, 0.6121, 0.0026], ["Te", 0.9696, 0.6111, 0.1301], ["Mo", 0.1535, 0.1084, 0.066], ["Te", 0.8043, 0.7768, 0.9921], ["Te", 0.8024, 0.7753, 0.1423], ["Mo", 0.2892, 0.4274, 0.0645], ["Te", 0.9689, 0.1049, 0.0028], ["Te", 0.9701, 0.1074, 0.1322], ["Mo", 0.4692, 0.7892, 0.0672], ["Te", 0.1345, 0.4416, 0.9917], ["Te", 0.1382, 0.4411, 0.1392], ["Mo", 0.4704, 0.2916, 0.0654], ["Te", 0.1368, 0.9414, 0.9918], ["Te", 0.137, 0.9444, 0.1436], ["Mo", 0.653, 0.6091, 0.0662], ["Te", 0.3032, 0.275, 0.9906], ["Te", 0.3038, 0.2773, 0.1393], ["Mo", 0.7857, 0.9247, 0.067], ["Te", 0.4715, 0.6098, 0.0003], ["Te", 0.4698, 0.6073, 0.1316], ["Mo", 0.6476, 0.1056, 0.0651], ["Te", 0.3054, 0.7777, 0.9931], ["Te", 0.3016, 0.7739, 0.1426], ["Mo", 0.7872, 0.4263, 0.0659], ["Te", 0.466, 0.1063, 0.0007], ["Te", 0.467, 0.1086, 0.1314], ["Mo", 0.9707, 0.7956, 0.0676], ["Te", 0.6376, 0.4429, 0.9911], ["Te", 0.6369, 0.4419, 0.1407], ["Mo", 0.9684, 0.2882, 0.066], ["Te", 0.6344, 0.9392, 0.9918], ["Te", 0.6348, 0.9422, 0.1414], ["O", 0.9456, 0.9511, 0.842], ["Y", 0.3321, 0.669, 0.726], ["Ga", 0.7767, 0.2346, 0.4191], ["Y", 0.0486, 0.4275, 0.8498], ["Ga", 0.1136, 0.4268, 0.3127], ["Ga", 0.1124, 0.5727, 0.636], ["O", 0.9088, 0.9344, 0.6775], ["Ga", 0.5307, 0.1682, 0.3908], ["O", 0.7823, 0.288, 0.6913], ["Y", 0.1332, 0.389, 0.4279], ["O", 0.2335, 0.0015, 0.3399], ["O", 0.5356, 0.8753, 0.463], ["Y", 0.5272, 0.3931, 0.5756], ["Y", 0.6592, 0.1122, 0.649], ["O", 0.025, 0.7489, 0.8417], ["Y", 0.6029, 0.9464, 0.3786], ["O", 0.334, 0.5357, 0.4514], ["Y", 0.2959, 0.2367, 0.3616], ["O", 0.0573, 0.1702, 0.7517], ["O", 0.9315, 0.8151, 0.5912], ["O", 0.6259, 0.7017, 0.4259], ["O", 0.3774, 0.1212, 0.4303], ["O", 0.8593, 0.0361, 0.5248], ["O", 0.6703, 0.9329, 0.8307], ["Ga", 0.541, 0.9977, 0.5085], ["Y", 0.7974, 0.4593, 0.6487], ["Ga", 0.1957, 0.2082, 0.5373], ["O", 0.8103, 0.9612, 0.4126], ["O", 0.3465, 0.186, 0.5726], ["O", 0.7901, 0.0791, 0.7352], ["O", 0.4686, 0.8335, 0.5624], ["Y", 0.7005, 0.8521, 0.4886], ["O", 0.1556, 0.6069, 0.7911], ["O", 0.457, 0.4174, 0.397], ["O", 0.4416, 0.0413, 0.647], ["O", 0.5325, 0.5103, 0.7263], ["O", 0.9944, 0.2682, 0.2871], ["Y", 0.9952, 0.0369, 0.4565], ["O", 0.7697, 0.6437, 0.6683], ["O", 0.7198, 0.909, 0.3142], ["Y", 0.041, 0.8257, 0.5168], ["Ga", 0.7694, 0.9411, 0.6985], ["Ga", 0.2464, 0.956, 0.41], ["O", 0.1272, 0.2299, 0.6008], ["O", 0.6542, 0.6411, 0.8194], ["O", 0.8582, 0.8087, 0.4849], ["Ga", 0.7044, 0.6601, 0.7335], ["O", 0.8841, 0.1568, 0.6292], ["Y", 0.5143, 0.9669, 0.8015], ["Y", 0.292, 0.7857, 0.3247], ["O", 0.673, 0.7644, 0.5742], ["O", 0.9315, 0.4207, 0.2302], ["O", 0.3433, 0.2883, 0.7833], ["Y", 0.3071, 0.7157, 0.4722], ["O", 0.9731, 0.227, 0.88], ["O", 0.8335, 0.3661, 0.5763], ["O", 0.2643, 0.7064, 0.6495], ["O", 0.8554, 0.3121, 0.4808], ["Y", 0.7363, 0.6054, 0.4761], ["Ga", 0.5551, 0.7909, 0.6106], ["O", 0.141, 0.9847, 0.7641], ["O", 0.7346, 0.5426, 0.5691], ["O", 0.5876, 0.349, 0.6527], ["O", 0.7874, 0.1481, 0.3622], ["O", 0.4812, 0.2495, 0.3402], ["Ga", 0.1727, 0.7414, 0.8365], ["O", 0.7861, 0.5991, 0.394], ["Y", 0.4152, 0.0911, 0.2784], ["O", 0.1132, 0.757, 0.7249], ["O", 0.93, 0.6236, 0.4806], ["Y", 0.9601, 0.575, 0.3944], ["O", 0.6644, 0.1141, 0.556], ["O", 0.5745, 0.2891, 0.5134], ["O", 0.931, 0.2936, 0.7874], ["Y", 0.4406, 0.4817, 0.8112], ["O", 0.262, 0.4639, 0.8481], ["O", 0.7042, 0.3158, 0.3837], ["O", 0.5464, 0.5189, 0.5098], ["O", 0.8808, 0.4507, 0.8464], ["Y", 0.0041, 0.5383, 0.5301], ["O", 0.312, 0.889, 0.8199], ["O", 0.8647, 0.5179, 0.7418], ["O", 0.1634, 0.5878, 0.2892], ["O", 0.333, 0.9006, 0.2575], ["O", 0.4478, 0.6683, 0.796], ["Y", 0.8255, 0.3095, 0.3035], ["Y", 0.0069, 0.6217, 0.2615], ["O", 0.0535, 0.4791, 0.6966], ["Y", 0.8156, 0.5776, 0.8223], ["O", 0.478, 0.6799, 0.6646], ["O", 0.0738, 0.7322, 0.3415], ["Ga", 0.0084, 0.8653, 0.8017], ["Y", 0.9656, 0.265, 0.703], ["O", 0.6149, 0.1178, 0.447], ["Y", 0.9874, 0.8005, 0.6754], ["O", 0.2785, 0.8265, 0.4146], ["Y", 0.2874, 0.9384, 0.7269], ["Ga", 0.62, 0.7737, 0.8074], ["O", 0.9608, 0.9233, 0.3339], ["O", 0.8444, 0.4996, 0.3111], ["O", 0.2634, 0.4529, 0.69], ["Y", 0.5049, 0.2936, 0.7341], ["O", 0.1781, 0.7401, 0.5331], ["O", 0.6822, 0.7972, 0.7381], ["Ga", 0.4046, 0.1572, 0.5036], ["O", 0.4259, 0.871, 0.7318], ["Ga", 0.4348, 0.5165, 0.6724], ["O", 0.9936, 0.4107, 0.3698], ["O", 0.6445, 0.4099, 0.7939], ["Y", 0.7718, 0.7713, 0.3634], ["O", 0.4449, 0.7609, 0.3543], ["O", 0.0299, 0.8043, 0.2454], ["Y", 0.9483, 0.0114, 0.5975], ["Y", 0.456, 0.5925, 0.3663], ["O", 0.1897, 0.9284, 0.6387], ["O", 0.3956, 0.0042, 0.5232], ["O", 0.9914, 0.613, 0.6178], ["O", 0.66, 0.9358, 0.6468], ["Y", 0.7632, 0.3155, 0.7786], ["Y", 0.9283, 0.2344, 0.5508], ["Ga", 0.4174, 0.4462, 0.4653], ["O", 0.312, 0.1495, 0.6994], ["Y", 0.3155, 0.8609, 0.5948], ["Y", 0.9262, 0.088, 0.3352], ["Y", 0.8934, 0.0965, 0.8102], ["O", 0.5586, 0.1476, 0.768], ["O", 0.0912, 0.0344, 0.5362], ["Y", 0.6463, 0.4529, 0.3405], ["O", 0.1143, 0.549, 0.4588], ["Ga", 0.1991, 0.1587, 0.7519], ["O", 0.0849, 0.2536, 0.4958], ["Ga", 0.3251, 0.0952, 0.6326], ["O", 0.3003, 0.2057, 0.2742], ["O", 0.3256, 0.2768, 0.4883], ["O", 0.6343, 0.2212, 0.2606], ["O", 0.8773, 0.7431, 0.7601], ["O", 0.1469, 0.6312, 0.8932], ["Ga", 0.2181, 0.398, 0.6191], ["Ga", 0.0347, 0.5885, 0.7417], ["Ga", 0.7102, 0.271, 0.5267], ["O", 0.4914, 0.0285, 0.3479], ["O", 0.3864, 0.4408, 0.6062], ["O", 0.2462, 0.4268, 0.3491], ["O", 0.1152, 0.4546, 0.5875], ["Ga", 0.764, 0.6919, 0.5978], ["O", 0.0897, 0.1782, 0.3901], ["O", 0.6167, 0.6098, 0.32], ["O", 0.1088, 0.9359, 0.4446], ["Ga", 0.0748, 0.8793, 0.3105], ["H", 0.6793, 0.8733, 0.2808], ["H", 0.9839, 0.3842, 0.2233], ["H", 0.6536, 0.2379, 0.2233], ["H", 0.244, 0.2079, 0.2482], ["H", 0.0874, 0.6358, 0.9172], ["H", 0.299, 0.5547, 0.8493], ["H", 0.9133, 0.9117, 0.876], ["H", 0.9979, 0.1992, 0.9112]]}, "definitions": "The barrier for holes is the channel's valence edge less the insulator's, and that for electrons is the insulator's conduction edge less the channel's. By our own rule, the glass's valence edge passes over one filled level for every 20 anions, which in oxides usually puts it 0.2 to 0.7 eV under the highest, and with nitrogen can put it further. Its conduction edge passes over up to as many empty levels that are spread over fewer than ten atoms.", "run_times": ["r²SCAN and HSE06 on the channel in our DFT code, 2 runs (3 to 12 atoms): 17 to 235 s each on 16 vCPUs (AMD EPYC, Intel Xeon).", "melt, quench and vibrations of the glass with PET-MAD, 6 runs (105 atoms): 2,072 to 2,583 s each on 4 vCPUs (AMD EPYC).", "r²SCAN relaxation of the glass in our DFT code, 6 runs (105 atoms): 153 to 570 s each on 16 vCPUs (AMD EPYC, Intel Xeon).", "levels of the glass in our DFT code, once with HSE06 and twice with dielectric-dependent PBE0, 6 runs (105 atoms): 259 to 563 s each on 16 vCPUs (AMD EPYC, Intel Xeon).", "melt and quench of the film with PET-MAD, 16 runs (157 atoms): 2,466 to 3,402 s each on 4 vCPUs (AMD EPYC).", "relaxation of the sheet on the film with PET-MAD and D3, 16 runs (193 atoms): 459 to 888 s each on 4 vCPUs (AMD EPYC, Intel Xeon).", "r²SCAN+rVV10 relaxation of the stack in our DFT code, 15 runs (193 atoms): 101 to 223 s each on 16 vCPUs (AMD EPYC, Intel Xeon).", "r²SCAN+rVV10 relaxation of the stack in our DFT code, with no result as it stopped with an error, 2 runs: 400 to 484 s each on 16 vCPUs (AMD EPYC)."]}